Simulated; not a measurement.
{"formula": "Mg2Co3O8", "space_group": "P6_3mc", "property": "refractive index and optical absorption", "method": {"name": "r²SCAN+U by independent particles, moved to HSE06's gap, without excitons, local fields, phonons or spin–orbit coupling", "program": "dft", "known_error": "We have no test on magnets, and in our tests on 54 other crystals with direct gaps over 1.2 eV, it missed the refractive index measured below the gap by 3% on average."}, "notes": ["In a magnet one shift for all transitions is crude, and those within an ion's own shell, which colour many such crystals, are missing.", "The onsets share the error of HSE06's gap. In our tests on 44 magnetic insulators of 3d metals, HSE06 missed the measured gap, mostly an edge of absorption, by 0.7 eV on average, and was usually too wide.", "The remaining notes are on the crystal's structure and ground state.", "In our tests on oxides, the gap in r²SCAN with a U missed measured ones by 0.5 eV on average, and was about as often too wide as too narrow.", "r²SCAN+U can choose the wrong magnetic order, or give one to a crystal that really has none."], "caution": "The crystal's structure or ground state is in some doubt; see the notes after the results.", "structure": {"cell": {"a": 5.648, "c": 9.236}, "sites": [["Mg", "2b", "1/3", "2/3", 0], ["Mg", "2b", "1/3", "2/3", 0.4033], ["Co", "6c", 0.1641, 0.8359, 0.6802], ["O", "2a", 0, 0, 0.0733], ["O", "2b", "1/3", "2/3", 0.788], ["O", "6c", 0.1575, 0.8425, 0.2788], ["O", "6c", 0.4813, 0.5187, 0.5655]], "relaxed_in": "r²SCAN+U (U = 2.3 eV on Co)", "starting_structure": "a calculated one from the Alexandria database"}, "values": {"refractive_index_at_long_wavelengths": 2.58, "electronic_permittivity": 6.64, "refractive_index_at_589_nm": 2.98, "refractive_index_at_589_nm_by_polarisation": {"across c": 3.16, "along c": 2.56}, "birefringence_at_long_wavelengths": 0.388, "birefringence_at_589_nm": 0.601, "abbe_number": null, "onset_of_direct_absorption_at_1_per_μm_eV": 2.3, "onset_above_band_gap_eV": 0.0, "onset_of_direct_absorption_at_10_per_μm_eV": 2.54, "direct_absorption_at_589_nm_per_μm": 0, "efficiency_of_an_ideal_solar_cell_0.5_μm_thick_by_direct_absorption_percent": 16.3}, "ground_state": {"method": "r²SCAN+U", "program": "dft", "energy_above_hull_meV_per_atom": 79, "magnetic_order": "ferromagnetic", "kind_of_order_is_decided_in_this_method": false}, "notes_on_the_results": {"notes": ["Every transition is moved up by 0.90 eV, which makes the least direct gap 2.30 eV, as in HSE06. That is also its band gap.", "The transition across r²SCAN+U's least direct gap, at H, is weak: its Kane energy 2|p|²/m is 0.10 eV, as a mean over polarisations (0.12 across c and 0.05 along c). Several states lie at each end, and the Kane energy is summed over those at one end. The first transition at that point whose mean Kane energy is 1 eV or more lies 0.28 eV higher.", "Up to 9 eV, the mean ε₂, smoothed, has peaks of 6.3 at 2.7 eV, 9.4 at 4.4 eV and 2.7 at 7.8 eV.", "The mean index rises by 0.9405 from 656 to 486 nm, for an Abbe number of 2.1, which doesn't count, since the crystal absorbs at or near those wavelengths.", "Sunlight (AM1.5G) offers 9.0 mA/cm² above the band gap of 2.30 eV, of which a film 500 nm thick on a mirror, with no reflection at its front, absorbs 8.8. With only the radiative loss of a perfect absorber with that gap, a film's efficiency would be 16.3%.", "The remaining notes are on the crystal's structure and ground state.", "The magnetic order is undecided, since the lowest states are too close to rank with confidence.", "The gap depends on the order: in r²SCAN+U and on the same k-points, another state, with opposed spins and no net moment, has a gap that is 0.23 eV wider."]}, "run_times": {"this_property": ["HSE06 single point with band energies (26 atoms, 48 k-points, bands at 5 k-points, spin-polarised): 3.0 min on 16 vCPUs (AMD EPYC).", "r²SCAN+U single point with independent-particle optics, 2 runs (26 atoms, 192 k-points, spin-polarised): 76 s (1 k-point for the optics, 62 empty bands) and 14 min (93 empty bands) on 16 vCPUs (AMD EPYC).", "Together these used 4.8 vCPU-hours."]}}